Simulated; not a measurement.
{"formula": "La2Zn3Ge4", "space_group": "Cmce", "property": "relaxed structure and formation energy", "method": {"name": "r²SCAN", "program": "dft", "known_error": "On alloys and other crystals with few anions or none in our tests, it missed measured formation enthalpies by 0.05 eV per atom and volumes by 1.5% on average. Its competing phases and elements may have used any of our builds. Put on one zero, their energies agreed within 0.13 meV per atom in nine of ten, but about one magnetic run in fifty ended in another state."}, "notes": ["A learned potential took the relaxation's first steps, and DFT finished it. No distortion of lower symmetry was looked for, except any that an order of spins or orbitals brings, so the crystal may be unstable against one.", "The hull is built from a list of measured and predicted phases of these elements, in the same method. Most of those were relaxed by a learned potential and then loosely by DFT, which in a few left the potential's cell as it was.", "The states at the Fermi level are averaged over about 0.1 eV.", "A label such as Zn1 counts that element's sites, in the structure's order.", "The formation energy is relative to double hcp La, hcp Zn and diamond Ge.", "Our list of phases has no other structure of this formula, so none was compared."], "structure": {"cell": {"a": 5.909, "b": 15.587, "c": 7.966}, "sites": [["La", "8f", 0, 0.1167, 0.4182], ["Zn", "4a", 0, 0, 0], ["Zn", "8e", 0.25, 0.2883, 0.25], ["Ge", "8e", 0.25, 0.4502, 0.25], ["Ge", "8f", 0, 0.1912, 0.0534]], "relaxed_in": "r²SCAN", "before_relaxation": {"source": "a calculated one from the Alexandria database", "space_group": "Cmce", "cell": {"a": 5.953, "b": 15.589, "c": 7.995}, "sites": [["La", "8f", 0, 0.1158, 0.4178], ["Zn", "4a", 0, 0, 0], ["Zn", "8e", 0.25, 0.2868, 0.25], ["Ge", "8e", 0.25, 0.4506, 0.25], ["Ge", "8f", 0, 0.1891, 0.0479]]}}, "values": {"formation_energy_eV_per_atom": -0.49, "energy_above_hull_meV_per_atom": 90, "cohesive_energy_eV_per_atom": 3.58, "band_gap_eV": 0.0, "states_at_fermi_level_per_eV_per_atom": 0.37, "unenhanced_sommerfeld_coefficient_mJ_per_K2_per_mol_of_atoms": 0.88, "density_g_per_cm3": 6.92, "volume_Å3_per_atom": 20.38, "magnetic_order": "none", "dimensions_of_bonding": 3, "is_polar": false, "nearest_neighbours_Å": {"Zn–Ge": 2.52, "La–Ge": 3.13}, "neighbours": {"La": "8 Ge at 3.13 to 3.27 Å, 7 Zn at 3.34 to 3.80 Å and 3 La (1 at 3.87 and 2 at 3.99 Å)", "Zn1": "6 Ge (4 at 2.60 and 2 at 3.01 Å) and 4 La at 3.53 Å", "Zn2": "5 Ge (1 at 2.52, 2 at 2.63 and 2 at 2.85 Å), 2 Zn at 2.95 Å and 4 La (2 at 3.34 and 2 at 3.37 Å)", "Ge1": "3 Zn (1 at 2.52 and 2 at 2.60 Å), 2 Ge at 2.95 Å and 4 La (2 at 3.20 and 2 at 3.27 Å)", "Ge2": "5 Zn (2 at 2.63, 2 at 2.85 and 1 at 3.01 Å) and 4 La (1 at 3.13 and 3 at 3.18 Å)"}, "lowest_mixture_of_other_formulas": [{"formula": "La2Zn3Ge6", "space_group": "Cmcm", "share_of_atoms": 0.481, "formation_energy_eV_per_atom": -0.484, "structure_is_from": "the Materials Project"}, {"formula": "La3Zn4Ge4", "space_group": "Immm", "share_of_atoms": 0.444, "formation_energy_eV_per_atom": -0.694, "structure_is_from": "OQMD"}, {"formula": "La2Zn6Ge3", "space_group": "P-62m", "share_of_atoms": 0.074, "formation_energy_eV_per_atom": -0.513, "structure_is_from": "the Materials Project"}], "energy_above_that_mixture_meV_per_atom": 90}, "notes_on_the_results": {"notes": ["No lower state came from starting with parallel or opposed spins."]}, "run_times": {"relaxation_and_ground_state": ["The learned potential PET-MAD, first guess at the structure, which DFT may not use (18 atoms): 16 s on 4 vCPUs (AMD EPYC).", "r²SCAN single point, 2 runs (18 atoms): 27 s (96 k-points, light settings) and 37 s (24 k-points, spin-polarised) on 4 vCPUs (Intel Xeon).", "r²SCAN single point, 9 runs: from 7 s to 28 s (both of those: 18 atoms, 96 k-points, spin-polarised, light settings) on 16 vCPUs, summing to 2.0 min.", "r²SCAN relaxation (18 atoms, 120 k-points, 6 steps): 28 s on 16 vCPUs (Intel Xeon).", "r²SCAN single point with band energies (18 atoms, 120 k-points, bands at 136 k-points): 16 s on 16 vCPUs (AMD EPYC).", "Together these used 49 vCPU-minutes."]}}